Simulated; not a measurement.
{"formula": "Ag2NiO2", "space_group": "C2/m", "property": "surface energy and work function", "of": {"face": "(1 1 0)", "termination": "O, with Ag at 0.36 Å beneath it as cut"}, "method": {"name": "r²SCAN on a slab", "program": "dft", "known_error": "In our r²SCAN tests on four faces of Fe and Ni, work functions were 0.25 to 1.0 eV too low, and Fe's mean surface energy matched measurement; other magnets' are untested."}, "notes": ["The slab was started in the crystal's magnetic order, and no other was tried at the face.", "The surface stress is rough: in our test on one face of a metal, it went from 0.8 to 1.9 N/m with the mesh and the thickness.", "The moments are sizes, for each element's outermost atoms, however deep those lie. Each is within a sphere whose radius is about 0.4 of its atom's shortest bond, so a change in that bond at the face changes the value by that alone.", "The cut breaks 21.1 Ag–Ag (2.82 to 2.92 Å), 8.4 Ag–O (2.44 Å) and 8.4 Ni–O (1.99 Å) bonds per nm², besides 8.4 Ag–O (3.00 Å) contacts, for the two new faces together.", "The slab's atoms weren't shaken in DFT, so any distortion that orders the orbitals at the face may have been missed. In our tests with a U on six faces whose ions have a choice of orbitals, shaking lowered two surface energies, by 12 and 23%.", "The slab is bare and stoichiometric. A learned potential (PET-OMat) chose its cut and starting positions, from which r²SCAN relaxed it. A reconstruction may have been missed, and no other thickness was tried.", "The remaining notes are on the crystal's structure and ground state.", "A real form can lie above another if it is made at high pressure or temperature. DFT can also misrank two forms, as r²SCAN puts rutile above anatase, and hcp Co above bcc.", "Without a U, r²SCAN can turn an insulating oxide or halide with moments into a metal.", "r²SCAN can give a metal moments that are too large, or that the real one lacks, and can choose the wrong order."], "caution": "Some of these results are doubtful; see the notes after them.", "values": {"surface_energy_J_per_m2": 0.94, "work_function_eV": 5.29, "tensile_surface_stress_averaged_over_directions_N_per_m": 0.1, "outer_atoms_move_out_from_slab_middle_A": {"O": -0.05}, "moment_within_spheres_of_topmost_atoms_μB": {"Ni": 0.81}, "their_moment_within_spheres_in_the_crystal_μB": {"Ni": 0.88}}, "structure": {"cell": {"a": 4.991, "b": 2.917, "c": 8.214, "beta": 93.36}, "sites": [["Ag", "4i", 0.1886, 0, 0.6397], ["Ni", "2a", 0, 0, 0], ["O", "4i", 0.3316, 0, 0.1232]], "relaxed_in": "r²SCAN", "starting_structure": "a measured one from the Crystallography Open Database", "slab": {"atoms": 50, "thickness_A": 12.6, "surface_cell": {"a": 5.78, "b": 8.57, "gamma": 106.8}}}, "ground_state": {"method": "r²SCAN", "program": "dft", "energy_above_hull_meV_per_atom": 34, "magnetic_order": "antiferromagnetic", "kind_of_order_is_decided_in_this_method": false}, "notes_on_the_results": {"notes": ["In r²SCAN+U (U = 2.4 eV on Ni) the crystal is a metal. Here it's relaxed and cut without the U, which our slabs keep only for closed shells, or for magnets with a clear gap. The slab's d or f electrons may still have settled in other orbitals than the crystal's, which isn't checked directly.", "The remaining notes are on the crystal's structure and ground state.", "The crystal's relaxation began in space group R-3m with 5 atoms in the primitive cell, and didn't keep that symmetry.", "Another structure of this formula, in space group C2/m too, with much the same sites but 5% larger in volume, lies 25 meV per atom below the crystal.", "The magnetic order is undecided, since the lowest states are too close to rank with confidence.", "The pattern of the opposed spins is in doubt, since the order that was lowest in rougher runs seems to lack a change of structure by which the ground state gained."]}, "run_times": {"this_property": ["The learned potential PET-OMat, first guess at the structure, which DFT may not use (10 atoms): 13 s on 4 vCPUs (AMD EPYC).", "The learned potential PET-OMat, screening and relaxations of candidate slabs, 3 runs (at most 96 atoms): from 32 s (1 face) to 2.3 min (15 faces) on 16 vCPUs (AMD EPYC), summing to 3.7 min.", "r²SCAN relaxation in a fixed cell, 3 runs (spin-polarised, cell with vacuum): from 28 s (20 atoms, 104 k-points, 4 steps) to 4.6 min (50 atoms, 35 k-points, 6 steps) on 16 vCPUs (AMD EPYC), summing to 7.3 min.", "r²SCAN single point, 6 runs (spin-polarised): from 30 s (20 atoms, 209 k-points, cell with vacuum) to 4.4 min (50 atoms, 60 k-points, cell with vacuum) on 16 vCPUs (AMD EPYC), summing to 11 min.", "Together these used 6.0 vCPU-hours.", "These runs were for 3 cuts of its faces together."]}}